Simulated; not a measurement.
{"property": "adsorption energy", "adsorbate": "ClF3", "adsorbate_name": "chlorine trifluoride", "adsorbate_formula": "ClF3", "surface": "bare monoclinic ZrO₂(-111)", "series": ["Adsorption of fluorinating gases on bare monoclinic ZrO₂(-111), changing the gas", "Adsorption of the compounds MF3 on bare monoclinic ZrO₂(-111), changing the central atom M", "Adsorption of ClF3 on bare oxides, changing the oxide", "Adsorption of ClF3 on monoclinic ZrO₂(-111), changing how the surface is ended"], "definition": "The energy of the slab with one adsorbate, less those of the relaxed clean slab and the free adsorbate, so that a negative one means binding. It has no zero-point, thermal or spin–orbit term.", "method": "Plane-wave PAW DFT, with a dipole correction and Gaussian smearing of 0.01 eV, extrapolated to none. r²SCAN+rVV10 relaxed the slabs at a cutoff of 570 eV with the Γ point. rev-vdW-DF2, RPBE-D3, HSE06-D3 and ωB97M-V are self-consistent single points on those structures, at 510 eV (570 for ωB97M-V). D3 is the dftd3 library's, with zero damping for RPBE and Becke–Johnson damping for HSE06. The free adsorbate is in a box, at Γ. The DFT code's cutoffs are the middle of a smooth edge, and its single points have its search for lower electronic states. The slab's runs have no spin, and that with the adsorbate was tested for a magnetic state.", "slab": "The slab was cut from the bulk crystal, with 3 trilayers, of which the lowest is held. Its back is bare and relaxed. Its cell has 72 O and 36 Zr, and one adsorbate on one side, which is 0.75 per nm².", "search": "The learned potential PET-MAD with D3 and another learned potential proposed poses from 208 starts and 48 further moves. DFT took a few steps in 13 trials, and went on to relax 3. The search was for the whole molecule, and didn't look for its reactions, whose products may lie much lower. Starts were put in contact, so a barrier may lie between the gas and a structure here.", "known_errors": "Against 25 measured energies of small molecules on bare MgO, TiO₂ and ZnO, r²SCAN+rVV10 passed our check. It missed them by 0.12 eV on average (20% of their mean), always binding too strongly, and changes between like cases by 0.08 eV (23%). The other methods' errors in the energies were 9% in rev-vdW-DF2, 17% in RPBE-D3, 24% in HSE06-D3 and 19% in ωB97M-V. None of those adsorbates had Cl or F, so this case counts as unchecked. In 76 adsorptions of molecules on silicon and, less often, its oxide and nitride, mostly weak ones, the mean differences from our values corrected to CCSD(T) were 8% (0.05 eV) for r²SCAN+rVV10, 10% for rev-vdW-DF2, 12% for ωB97M-V, 15% for RPBE-D3 and 17% for HSE06-D3. In 70 random cases, two searches that were at least as thorough as this one differed by over 0.05 eV in five (by up to 1.2 eV, or about 50%), and in a sixth only one of them found a minimum with the molecule whole. So a lower structure is missed in a few per cent or more. In 25 cases, 1.3 to 2 times the area moved the energy by 0.02 eV on average (1%), and 0.19 at most. In 27 cases on nine crystalline faces, a slab half as thick again moved it by 0.01 eV on average (1%) and 0.08 at most, but on rutile TiO₂(110) the thickness moved it by up to 0.3 eV (12%).", "adsorption_energy_eV": {"r²SCAN+rVV10": -1.86, "rev-vdW-DF2": -1.74, "RPBE-D3": -1.35, "HSE06-D3": -1.53, "ωB97M-V": -1.36}, "agreement": "The 5 functionals agree on the sign. They span 0.51 eV, or 27% of r²SCAN+rVV10's value.", "lower_product_from_another_start": {"about": "So in r²SCAN+rVV10 the whole adsorbate is at best metastable. The barrier to this wasn't calculated and may be high, and other products may lie lower.", "binding": "It is split into ClF (bonded to the surface's O and Zr) and 2 × F (bonded to the surface's Zr). Within the adsorbate 2 Cl–F bonds opened. Within the slab 2 Zr–O bonds opened and 1 Zr–O bond formed.", "energy_from_the_same_zero_eV": {"r²SCAN+rVV10": -4.23, "rev-vdW-DF2": -3.8, "RPBE-D3": -3.48, "HSE06-D3": -4.09, "ωB97M-V": -4.37}}, "log10_of_the_desorption_rate_per_s": {"about": "Only an estimate, which takes the binding energy for the barrier. Its prefactor of 1e16 per second is assumed, and could be off by two or three powers of ten. Each 0.1 eV of error in the energy is about another, and r²SCAN+rVV10 mostly binds too strongly, so the true rate is probably higher, and may lie outside the range. A reaction may come first.", "150 °C": {"r²SCAN+rVV10": -6, "range_over_the_functionals": [-6, 0]}, "300 °C": {"r²SCAN+rVV10": 0, "range_over_the_functionals": [0, 4]}}, "in_r²SCAN+rVV10": {"geometry": {"about": "A bond here is a distance within 0.4 Å of the sum of two covalent radii, or 0.3 Å with H.", "binding": "2 of its F are each bonded to 1 Zr of the surface; its Cl is bonded to 1 O of the surface.", "bonds_to_the_surface": {"adsorbate F (which had bonds to 1 Cl) to surface Zr (which had bonds to 6 O)": {"ang": [2.25, 2.3], "bond_index_ICOBI": [0.28, 0.25]}, "adsorbate Cl (which had bonds to 3 F) to surface O (which had bonds to 3 Zr)": {"ang": [1.9], "bond_index_ICOBI": [0.51]}}, "height_of_its_lowest_F_over_the_outermost_O_ang": 1.17, "its_most_changed_bonds_free_and_adsorbed_ang": {"Cl–F": [[1.713, 1.904], [1.713, 1.871], [1.614, 1.736]]}, "angles_free_and_adsorbed_deg": {"at its bonded Cl": [[87.7, 87.7, 175.5], [95.0, 97.0, 167.5]]}, "largest_move_in_the_slab_but_for_H_ang": {"Zr": 0.15}, "shortest_distance_to_its_periodic_images_ang": 8.74}, "parts_of_the_energy_eV": {"straining_the_slab": 0.54, "straining_the_adsorbate": 0.75, "joining_the_two_in_those_shapes": -3.15}, "rVV10's_term_within_the_whole_eV": -0.27, "bader_charges_e": {"net_on_the_adsorbate's_atoms": -0.42, "at_its_closest_bonds_before_and_after": {"adsorbate F (which had bonds to 1 Cl)": [-0.47, -0.55], "surface Zr (which had bonds to 6 O)": [2.65, 2.69], "adsorbate Cl (which had bonds to 3 F)": [1.31, 1.11], "surface O (which had bonds to 3 Zr)": [-1.36, -1.13]}}, "dipole_of_the_free_adsorbate_debye": 0.57, "shift_of_the_vacuum_level_on_adsorption_eV": 0.62, "vibrations": {"about": "Harmonic and unscaled. The slab is fixed but for atoms bonded to the adsorbate (unless 6.5 or more times as heavy as their partner), so some modes are partly the slab's. The zero-point change is with all of it fixed. The adsorbed list has only modes with over 12% of their kinetic energy on the adsorbate, so it may lack the Cl–O stretching against the surface, in which mostly the slab's lighter atom moves. Modes against the surface are rough, and those under 100 cm⁻¹ aren't listed.", "free_per_cm": [741, 699, 522, 418, 326, 309], "adsorbed_per_cm": [598, 542, 530, 445, 431, 394, 313, 294, 265, 211, 189, 171, 153, 131, 105], "change_of_zero_point_energy_on_adsorption_eV": 0.02}, "structure": {"about": "In Å, from the slab's nearest atom, with z along the outward normal.", "cell_ang": [[11.97, 0.0, 0.0], [-4.981, 11.115, 0.0], [0.0, 0.0, 30.0]], "adsorbate": ["Cl 0.39 -0.03 1.86", "F 0.56 -1.92 1.62", "F 0.73 -0.01 3.56", "F 0.26 1.82 1.69"], "nearest_atoms_of_the_slab": ["O 0.00 0.00 0.00", "Zr 0.59 -2.16 -0.62", "Zr 1.22 2.05 -0.39", "O 0.05 3.92 -0.03", "O -0.65 -3.71 -0.03", "O 2.75 1.09 0.45", "O 2.60 -1.48 -0.65", "O 1.82 -3.86 -0.51", "O -0.67 1.99 -1.63", "O 2.49 3.66 -0.47", "O -1.44 -1.57 -1.43", "Zr -1.97 0.45 -0.98"]}}, "orbital_levels_from_the_vacuum_eV": {"about": "A thin slab's edges differ from a thick crystal's, and may be those of either face. An empty level within 1.2 eV of the vacuum is left out.", "r²SCAN+rVV10": {"clean_slab_over_the_whole_zone": {"highest_filled": -6.85, "lowest_empty": -2.74}, "free_adsorbate": {"highest_filled": -8.42, "lowest_empty": -4.98}, "with_the_adsorbate_on_the_mesh": {"highest_filled": -7.5, "lowest_empty": -5.27, "shares_of_those_on_the_adsorbate": [0.0, 0.95]}}, "HSE06": {"clean_slab_over_the_whole_zone": {"highest_filled": -7.54, "lowest_empty": -2.34}, "free_adsorbate": {"highest_filled": -9.54, "lowest_empty": -4.42}, "with_the_adsorbate_on_the_mesh": {"highest_filled": -8.21, "lowest_empty": -4.89, "shares_of_those_on_the_adsorbate": [0.0, 0.95]}}}, "runs_below": "They are those on the slab with its adsorbate, and any that ran out of memory. The references' had like inputs, and are left out with their warnings. The first steps were stopped after six on purpose, which the DFT code can call a failure.", "run_times": ["relaxations with a learned potential, and not DFT (112 atoms): 23 s on one shared H100.", "search for poses with the learned potential PET-MAD-S 1.6.0 and D3 (112 atoms): 1,090 s on 16 vCPUs (AMD EPYC).", "r²SCAN+rVV10 first steps from several poses in the DFT code, 4 runs (112 atoms): 258 to 509 s each on 8 vCPUs (AMD EPYC, Intel Xeon).", "r²SCAN+rVV10 relaxation, 3 runs (112 atoms): 100 to 241 s each on 8 vCPUs (AMD EPYC).", "r²SCAN+rVV10 forces at displaced structures, for vibrations, in the DFT code (112 atoms): 1,552 s on 8 vCPUs (AMD EPYC).", "r²SCAN+rVV10 single point, 2 runs (112 atoms): 468 to 498 s each on 8 vCPUs (AMD EPYC).", "rev-vdW-DF2 and RPBE single points, 2 runs (112 atoms): 67 to 72 s each on 8 vCPUs (AMD EPYC).", "HSE06 single point, 2 runs (112 atoms): 15 to 20 s each on one H200.", "ωB97M-V single point, 2 runs (112 atoms): 27 to 31 s each on one H200."]}